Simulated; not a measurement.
{"series": "A free film of ZrO2 with faces that come from the fluorite cube's {100}, 2 layers of cations thick, at its crystal's own lattice, bare", "what_changes": "the phase and its face", "about": "These values are gathered from the members' own records, and the series may have further members that aren't given here. A pair of members is compared in the methods that have both. The methods disagree on it if two put it in opposite orders, each by more than any stated margin, and it's otherwise too close to tell if one is within that margin. Signs are counted likewise. A percentage is null where the mean size is within the margin. Agreement between methods doesn't show that they're right.", "quantities": [{"quantity": "the mean surface energy of its two faces, in J/m²", "methods_and_checks": ["Single points, in VASP unless another code is named, on r²SCAN+rVV10 structures that the learned potential PET-MAD searched, at 0 K with static nuclei. One-shot HSE06 is HSE06's energy and levels on r²SCAN+rVV10's orbitals, without self-consistency. r²SCAN+rVV10's bare surface energies, as means over Wulff shapes, against 17 measured on oxides, nearly all by calorimetry on powders: 28% off on average (our mark is 25%), and 7 are too large in size; the changes between them are 79% off (mark 50%), and 37 of 49 go the right way. This missed our marks. The measurements disagree too: monoclinic ZrO2 has 3.45 J/m² by its heat of solution (Radha et al., 2009), and 1.93 by that of adsorbing water (Drazin and Castro, 2015). r²SCAN+rVV10's shifts of the outer atoms, against 18 from diffraction on TiO2, Al2O3, MgO and ZnO: 64% off on average (our mark is 40%), and 12 are too large in size; 16 of 18 have the right sign. This missed our marks. A search with twice the effort, from another seed, found a lower form, by over 0.02 J/m², in 0 of 40 bare films that keep their phase. The largest gain was 0.00 J/m², or 0% of their mean surface energy. The records give the forms so found, but a film with no such start may have missed as much."], "members": [{"member": "antipolar orthorhombic (Pbca), (001)", "note": "It has left its phase, as it was cut."}, {"member": "antipolar orthorhombic (Pbca), (010)", "note": "It has left its phase, as it was cut."}, {"member": "antipolar orthorhombic (Pbca), (100)", "note": "A film that we count as having left this phase is 0.38 J/m² lower in r²SCAN+rVV10. Any faces with which it leaves its phase are passed over, so its faces needn't be those that it has at other thicknesses.", "r²SCAN+rVV10": 1.948, "r²SCAN": 1.726, "PBEsol": 1.569, "LDA": 1.787, "one-shot HSE06": 1.587, "HSE06": 1.584}, {"member": "cubic (Fm-3m), (100)", "note": "It keeps its phase only while its symmetry is held.", "r²SCAN+rVV10": 3.08, "r²SCAN": 2.839, "PBEsol": 2.749, "LDA": 3.082, "one-shot HSE06": 2.781, "HSE06": 2.778}, {"member": "monoclinic (P2₁/c), (001)", "note": "A film that we count as having left this phase is 0.43 J/m² lower in r²SCAN+rVV10. Any faces with which it leaves its phase are passed over, so its faces needn't be those that it has at other thicknesses.", "r²SCAN+rVV10": 2.022, "r²SCAN": 1.807, "PBEsol": 1.727, "LDA": 1.99, "one-shot HSE06": 1.697, "HSE06": 1.697, "PBEsol in Quantum ESPRESSO": 1.741}, {"member": "monoclinic (P2₁/c), (010)", "note": "A film that we count as having left this phase is 1.24 J/m² lower in r²SCAN+rVV10. Any faces with which it leaves its phase are passed over, so its faces needn't be those that it has at other thicknesses.", "r²SCAN+rVV10": 2.314, "r²SCAN": 2.096, "PBEsol": 1.983, "LDA": 2.249, "one-shot HSE06": 1.977, "HSE06": 1.975}, {"member": "monoclinic (P2₁/c), (100)", "note": "A film that we count as having left this phase is 0.22 J/m² lower in r²SCAN+rVV10. Any faces with which it leaves its phase are passed over, so its faces needn't be those that it has at other thicknesses.", "r²SCAN+rVV10": 1.808, "r²SCAN": 1.604, "PBEsol": 1.471, "LDA": 1.69, "one-shot HSE06": 1.49, "HSE06": 1.489}, {"member": "non-polar orthorhombic (Pbcn), (001)", "note": "It has left its phase, as it was cut. ZrO2's free Pbcn crystal isn't quite a minimum in r²SCAN+rVV10. "}, {"member": "non-polar orthorhombic (Pbcn), (010)", "note": "It has left its phase, as it was cut. ZrO2's free Pbcn crystal isn't quite a minimum in r²SCAN+rVV10. "}, {"member": "non-polar orthorhombic (Pbcn), (100)", "note": "It has left its phase, as it was cut. ZrO2's free Pbcn crystal isn't quite a minimum in r²SCAN+rVV10. "}, {"member": "polar orthorhombic (Pca2₁), (001)", "note": "It has left its phase, as it was cut."}, {"member": "polar orthorhombic (Pca2₁), (010)", "note": "A film that we count as having left this phase is 0.40 J/m² lower in r²SCAN+rVV10. Any faces with which it leaves its phase are passed over, so its faces needn't be those that it has at other thicknesses. It's so thin that its middle lacks one of the crystal's sorts of anion, so our marks don't show whether it keeps the crystal's polarisation, and no shift is given.", "r²SCAN+rVV10": 1.954, "r²SCAN": 1.735, "PBEsol": 1.579, "LDA": 1.799, "one-shot HSE06": 1.605, "HSE06": 1.602}, {"member": "polar orthorhombic (Pca2₁), (100)", "note": "It has left its phase, as it was cut."}, {"member": "tetragonal (P4₂/nmc), (001)", "r²SCAN+rVV10": 1.526, "r²SCAN": 1.29, "PBEsol": 1.248, "LDA": 1.534, "one-shot HSE06": 1.161, "HSE06": 1.164}, {"member": "tetragonal (P4₂/nmc), (110)", "note": "It keeps its phase only while its symmetry is held.", "r²SCAN+rVV10": 2.923, "r²SCAN": 2.694, "PBEsol": 2.551, "LDA": 2.834, "one-shot HSE06": 2.618, "HSE06": 2.615}], "agreement": {"margin": 0.02, "all methods": {"on_each_member's_sign": {"agree": 8, "disagree": 0}, "on_each_pair's_order": {"agree": 27, "disagree": 0, "too_close_to_tell": 1}}, "r²SCAN against r²SCAN+rVV10": {"on_each_member's_sign": {"agree": 8, "disagree": 0}, "on_each_pair's_order": {"agree": 27, "disagree": 0, "too_close_to_tell": 1}, "mean_difference": -0.223, "mean_absolute_difference_as_percent_of_the_mean_size": 10.2, "mean_absolute_difference_in_changes_between_members_as_percent_of_their_mean_size": 2.3}, "PBEsol against r²SCAN+rVV10": {"on_each_member's_sign": {"agree": 8, "disagree": 0}, "on_each_pair's_order": {"agree": 27, "disagree": 0, "too_close_to_tell": 1}, "mean_difference": -0.337, "mean_absolute_difference_as_percent_of_the_mean_size": 15.4, "mean_absolute_difference_in_changes_between_members_as_percent_of_their_mean_size": 7.0}, "LDA against r²SCAN+rVV10": {"on_each_member's_sign": {"agree": 8, "disagree": 0}, "on_each_pair's_order": {"agree": 27, "disagree": 0, "too_close_to_tell": 1}, "mean_difference": -0.0763, "mean_absolute_difference_as_percent_of_the_mean_size": 3.6, "mean_absolute_difference_in_changes_between_members_as_percent_of_their_mean_size": 12.8}, "one-shot HSE06 against r²SCAN+rVV10": {"on_each_member's_sign": {"agree": 8, "disagree": 0}, "on_each_pair's_order": {"agree": 27, "disagree": 0, "too_close_to_tell": 1}, "mean_difference": -0.332, "mean_absolute_difference_as_percent_of_the_mean_size": 15.1, "mean_absolute_difference_in_changes_between_members_as_percent_of_their_mean_size": 4.8}, "HSE06 against r²SCAN+rVV10": {"on_each_member's_sign": {"agree": 8, "disagree": 0}, "on_each_pair's_order": {"agree": 27, "disagree": 0, "too_close_to_tell": 1}, "mean_difference": -0.334, "mean_absolute_difference_as_percent_of_the_mean_size": 15.2, "mean_absolute_difference_in_changes_between_members_as_percent_of_their_mean_size": 4.6}}}, {"quantity": "the film's energy over the compound's usual crystal, in meV per cation", "methods_and_checks": ["Single points, in VASP unless another code is named, on r²SCAN+rVV10 structures that the learned potential PET-MAD searched, at 0 K with static nuclei. One-shot HSE06 is HSE06's energy and levels on r²SCAN+rVV10's orbitals, without self-consistency. r²SCAN+rVV10's bare surface energies, as means over Wulff shapes, against 17 measured on oxides, nearly all by calorimetry on powders: 28% off on average (our mark is 25%), and 7 are too large in size; the changes between them are 79% off (mark 50%), and 37 of 49 go the right way. This missed our marks. The measurements disagree too: monoclinic ZrO2 has 3.45 J/m² by its heat of solution (Radha et al., 2009), and 1.93 by that of adsorbing water (Drazin and Castro, 2015). r²SCAN+rVV10's shifts of the outer atoms, against 18 from diffraction on TiO2, Al2O3, MgO and ZnO: 64% off on average (our mark is 40%), and 12 are too large in size; 16 of 18 have the right sign. This missed our marks. A search with twice the effort, from another seed, found a lower form, by over 0.02 J/m², in 0 of 40 bare films that keep their phase. The largest gain was 0.00 J/m², or 0% of their mean surface energy. The records give the forms so found, but a film with no such start may have missed as much."], "members": [{"member": "antipolar orthorhombic (Pbca), (001)", "note": "It has left its phase, as it was cut.", "r²SCAN+rVV10": 1221.6, "r²SCAN": 1029.2, "PBEsol": 973.4, "LDA": 1209.1, "one-shot HSE06": 897.1, "HSE06": 898.7}, {"member": "antipolar orthorhombic (Pbca), (010)", "note": "It has left its phase, as it was cut.", "r²SCAN+rVV10": 1240.9, "r²SCAN": 1076.4, "PBEsol": 979.1, "LDA": 1142.4, "one-shot HSE06": 962.2, "HSE06": 962.2}, {"member": "antipolar orthorhombic (Pbca), (100)", "note": "A film that we count as having left this phase is 0.38 J/m² lower in r²SCAN+rVV10. Any faces with which it leaves its phase are passed over, so its faces needn't be those that it has at other thicknesses.", "r²SCAN+rVV10": 1647.9, "r²SCAN": 1481.2, "PBEsol": 1351.5, "LDA": 1518.7, "one-shot HSE06": 1380.0, "HSE06": 1378.2}, {"member": "cubic (Fm-3m), (100)", "note": "It keeps its phase only while its symmetry is held.", "r²SCAN+rVV10": 2618.5, "r²SCAN": 2453.7, "PBEsol": 2356.7, "LDA": 2576.6, "one-shot HSE06": 2414.1, "HSE06": 2407.2}, {"member": "monoclinic (P2₁/c), (001)", "note": "A film that we count as having left this phase is 0.43 J/m² lower in r²SCAN+rVV10. Any faces with which it leaves its phase are passed over, so its faces needn't be those that it has at other thicknesses.", "r²SCAN+rVV10": 1693.7, "r²SCAN": 1514.0, "PBEsol": 1446.8, "LDA": 1667.5, "one-shot HSE06": 1422.1, "HSE06": 1421.9}, {"member": "monoclinic (P2₁/c), (010)", "note": "A film that we count as having left this phase is 1.24 J/m² lower in r²SCAN+rVV10. Any faces with which it leaves its phase are passed over, so its faces needn't be those that it has at other thicknesses.", "r²SCAN+rVV10": 1935.6, "r²SCAN": 1753.3, "PBEsol": 1658.5, "LDA": 1880.8, "one-shot HSE06": 1653.7, "HSE06": 1651.9}, {"member": "monoclinic (P2₁/c), (100)", "note": "A film that we count as having left this phase is 0.22 J/m² lower in r²SCAN+rVV10. Any faces with which it leaves its phase are passed over, so its faces needn't be those that it has at other thicknesses.", "r²SCAN+rVV10": 1562.3, "r²SCAN": 1386.6, "PBEsol": 1271.3, "LDA": 1460.4, "one-shot HSE06": 1288.0, "HSE06": 1286.5}, {"member": "non-polar orthorhombic (Pbcn), (001)", "note": "It has left its phase, as it was cut. ZrO2's free Pbcn crystal isn't quite a minimum in r²SCAN+rVV10. ", "r²SCAN+rVV10": 1437.9, "r²SCAN": 1238.5, "PBEsol": 1188.6, "LDA": 1425.9, "one-shot HSE06": 1105.0, "HSE06": 1105.1}, {"member": "non-polar orthorhombic (Pbcn), (010)", "note": "It has left its phase, as it was cut. ZrO2's free Pbcn crystal isn't quite a minimum in r²SCAN+rVV10. ", "r²SCAN+rVV10": 1305.6, "r²SCAN": 1129.6, "PBEsol": 1091.1, "LDA": 1304.3, "one-shot HSE06": 1030.6, "HSE06": 1032.1}, {"member": "non-polar orthorhombic (Pbcn), (100)", "note": "It has left its phase, as it was cut. ZrO2's free Pbcn crystal isn't quite a minimum in r²SCAN+rVV10. ", "r²SCAN+rVV10": 1454.7, "r²SCAN": 1249.0, "PBEsol": 1198.9, "LDA": 1439.6, "one-shot HSE06": 1107.4, "HSE06": 1107.5}, {"member": "polar orthorhombic (Pca2₁), (001)", "note": "It has left its phase, as it was cut.", "r²SCAN+rVV10": 1333.7, "r²SCAN": 1148.5, "PBEsol": 1106.5, "LDA": 1330.9, "one-shot HSE06": 1033.1, "HSE06": 1034.3}, {"member": "polar orthorhombic (Pca2₁), (010)", "note": "A film that we count as having left this phase is 0.40 J/m² lower in r²SCAN+rVV10. Any faces with which it leaves its phase are passed over, so its faces needn't be those that it has at other thicknesses. It's so thin that its middle lacks one of the crystal's sorts of anion, so our marks don't show whether it keeps the crystal's polarisation, and no shift is given.", "r²SCAN+rVV10": 1669.7, "r²SCAN": 1502.0, "PBEsol": 1373.8, "LDA": 1545.2, "one-shot HSE06": 1404.9, "HSE06": 1402.9}, {"member": "polar orthorhombic (Pca2₁), (100)", "note": "It has left its phase, as it was cut.", "r²SCAN+rVV10": 1287.3, "r²SCAN": 1116.4, "PBEsol": 1079.8, "LDA": 1283.8, "one-shot HSE06": 1027.8, "HSE06": 1029.2}, {"member": "tetragonal (P4₂/nmc), (001)", "r²SCAN+rVV10": 1291.8, "r²SCAN": 1120.1, "PBEsol": 1085.0, "LDA": 1291.7, "one-shot HSE06": 1033.0, "HSE06": 1034.3}, {"member": "tetragonal (P4₂/nmc), (110)", "note": "It keeps its phase only while its symmetry is held.", "r²SCAN+rVV10": 2473.9, "r²SCAN": 2303.8, "PBEsol": 2184.5, "LDA": 2394.4, "one-shot HSE06": 2258.1, "HSE06": 2254.0}], "agreement": {"margin": 3.0, "all methods": {"on_each_member's_sign": {"agree": 15, "disagree": 0}, "on_each_pair's_order": {"agree": 99, "disagree": 1, "too_close_to_tell": 5}}, "r²SCAN against r²SCAN+rVV10": {"on_each_member's_sign": {"agree": 15, "disagree": 0}, "on_each_pair's_order": {"agree": 105, "disagree": 0}, "mean_difference": -178.0, "mean_absolute_difference_as_percent_of_the_mean_size": 11.1, "mean_absolute_difference_in_changes_between_members_as_percent_of_their_mean_size": 3.2}, "PBEsol against r²SCAN+rVV10": {"on_each_member's_sign": {"agree": 15, "disagree": 0}, "on_each_pair's_order": {"agree": 105, "disagree": 0}, "mean_difference": -255.0, "mean_absolute_difference_as_percent_of_the_mean_size": 15.8, "mean_absolute_difference_in_changes_between_members_as_percent_of_their_mean_size": 8.0}, "LDA against r²SCAN+rVV10": {"on_each_member's_sign": {"agree": 15, "disagree": 0}, "on_each_pair's_order": {"agree": 104, "disagree": 1}, "mean_difference": -46.9, "mean_absolute_difference_as_percent_of_the_mean_size": 2.9, "mean_absolute_difference_in_changes_between_members_as_percent_of_their_mean_size": 11.9}, "one-shot HSE06 against r²SCAN+rVV10": {"on_each_member's_sign": {"agree": 15, "disagree": 0}, "on_each_pair's_order": {"agree": 100, "disagree": 0, "too_close_to_tell": 5}, "mean_difference": -277.0, "mean_absolute_difference_as_percent_of_the_mean_size": 17.2, "mean_absolute_difference_in_changes_between_members_as_percent_of_their_mean_size": 9.5}, "HSE06 against r²SCAN+rVV10": {"on_each_member's_sign": {"agree": 15, "disagree": 0}, "on_each_pair's_order": {"agree": 100, "disagree": 0, "too_close_to_tell": 5}, "mean_difference": -278.0, "mean_absolute_difference_as_percent_of_the_mean_size": 17.2, "mean_absolute_difference_in_changes_between_members_as_percent_of_their_mean_size": 9.2}}}, {"quantity": "the film's gap, in eV", "methods_and_checks": ["Single points, in VASP unless another code is named, on r²SCAN+rVV10 structures that the learned potential PET-MAD searched, at 0 K with static nuclei. One-shot HSE06 is HSE06's energy and levels on r²SCAN+rVV10's orbitals, without self-consistency. The crystals' ionisation energies in HSE06, one-shot or self-consistent, against 9 from photoemission on oxides and GaN: 7% off on average (our mark is 10%), and 3 are too large in size; the changes between them are 71% off (mark 50%), and 24 of 27 go the right way. This missed our marks. A search with twice the effort, from another seed, found a lower form, by over 0.02 J/m², in 0 of 40 bare films that keep their phase. The largest gain was 0.00 J/m², or 0% of their mean surface energy. The records give the forms so found, but a film with no such start may have missed as much. One-shot gaps are wider than self-consistent ones by 10% in TiO2, 32% in CeO2, and within 5% of them in our other compounds that had both."], "members": [{"member": "antipolar orthorhombic (Pbca), (001)", "note": "It has left its phase, as it was cut.", "r²SCAN+rVV10": 4.98, "one-shot HSE06": 6.18, "HSE06": 6.08}, {"member": "antipolar orthorhombic (Pbca), (010)", "note": "It has left its phase, as it was cut.", "r²SCAN+rVV10": 4.18, "one-shot HSE06": 5.34, "HSE06": 5.25}, {"member": "antipolar orthorhombic (Pbca), (100)", "note": "A film that we count as having left this phase is 0.38 J/m² lower in r²SCAN+rVV10. Any faces with which it leaves its phase are passed over, so its faces needn't be those that it has at other thicknesses.", "r²SCAN+rVV10": 4.16, "one-shot HSE06": 5.3, "HSE06": 5.21}, {"member": "cubic (Fm-3m), (100)", "note": "It keeps its phase only while its symmetry is held.", "r²SCAN+rVV10": 1.3, "one-shot HSE06": 2.48, "HSE06": 2.36}, {"member": "monoclinic (P2₁/c), (001)", "note": "A film that we count as having left this phase is 0.43 J/m² lower in r²SCAN+rVV10. Any faces with which it leaves its phase are passed over, so its faces needn't be those that it has at other thicknesses.", "r²SCAN+rVV10": 3.82, "one-shot HSE06": 5.01, "HSE06": 4.88}, {"member": "monoclinic (P2₁/c), (010)", "note": "A film that we count as having left this phase is 1.24 J/m² lower in r²SCAN+rVV10. Any faces with which it leaves its phase are passed over, so its faces needn't be those that it has at other thicknesses.", "r²SCAN+rVV10": 3.63, "one-shot HSE06": 4.77, "HSE06": 4.69}, {"member": "monoclinic (P2₁/c), (100)", "note": "A film that we count as having left this phase is 0.22 J/m² lower in r²SCAN+rVV10. Any faces with which it leaves its phase are passed over, so its faces needn't be those that it has at other thicknesses.", "r²SCAN+rVV10": 3.94, "one-shot HSE06": 5.06, "HSE06": 4.96}, {"member": "non-polar orthorhombic (Pbcn), (001)", "note": "It has left its phase, as it was cut. ZrO2's free Pbcn crystal isn't quite a minimum in r²SCAN+rVV10. ", "r²SCAN+rVV10": 4.51, "one-shot HSE06": 5.72, "HSE06": 5.61}, {"member": "non-polar orthorhombic (Pbcn), (010)", "note": "It has left its phase, as it was cut. ZrO2's free Pbcn crystal isn't quite a minimum in r²SCAN+rVV10. ", "r²SCAN+rVV10": 4.25, "one-shot HSE06": 5.46, "HSE06": 5.35}, {"member": "non-polar orthorhombic (Pbcn), (100)", "note": "It has left its phase, as it was cut. ZrO2's free Pbcn crystal isn't quite a minimum in r²SCAN+rVV10. ", "r²SCAN+rVV10": 4.55, "one-shot HSE06": 5.75, "HSE06": 5.64}, {"member": "polar orthorhombic (Pca2₁), (001)", "note": "It has left its phase, as it was cut.", "r²SCAN+rVV10": 4.41, "one-shot HSE06": 5.62, "HSE06": 5.51}, {"member": "polar orthorhombic (Pca2₁), (010)", "note": "A film that we count as having left this phase is 0.40 J/m² lower in r²SCAN+rVV10. Any faces with which it leaves its phase are passed over, so its faces needn't be those that it has at other thicknesses. It's so thin that its middle lacks one of the crystal's sorts of anion, so our marks don't show whether it keeps the crystal's polarisation, and no shift is given.", "r²SCAN+rVV10": 3.85, "one-shot HSE06": 4.96, "HSE06": 4.87}, {"member": "polar orthorhombic (Pca2₁), (100)", "note": "It has left its phase, as it was cut.", "r²SCAN+rVV10": 4.18, "one-shot HSE06": 5.39, "HSE06": 5.28}, {"member": "tetragonal (P4₂/nmc), (001)", "r²SCAN+rVV10": 4.18, "one-shot HSE06": 5.38, "HSE06": 5.27}, {"member": "tetragonal (P4₂/nmc), (110)", "note": "It keeps its phase only while its symmetry is held.", "r²SCAN+rVV10": 2.52, "one-shot HSE06": 3.54, "HSE06": 3.47}], "agreement": {"margin": 0.05, "all methods": {"on_each_member's_sign": {"agree": 15, "disagree": 0}, "on_each_pair's_order": {"agree": 96, "disagree": 0, "too_close_to_tell": 9}}, "one-shot HSE06 against r²SCAN+rVV10": {"on_each_member's_sign": {"agree": 15, "disagree": 0}, "on_each_pair's_order": {"agree": 96, "disagree": 0, "too_close_to_tell": 9}, "mean_difference": 1.17, "mean_absolute_difference_as_percent_of_the_mean_size": 29.9, "mean_absolute_difference_in_changes_between_members_as_percent_of_their_mean_size": 6.3}, "HSE06 against r²SCAN+rVV10": {"on_each_member's_sign": {"agree": 15, "disagree": 0}, "on_each_pair's_order": {"agree": 97, "disagree": 0, "too_close_to_tell": 8}, "mean_difference": 1.06, "mean_absolute_difference_as_percent_of_the_mean_size": 27.3, "mean_absolute_difference_in_changes_between_members_as_percent_of_their_mean_size": 5.0}}}, {"quantity": "the crystal's ionisation energy through the film's faces, as their mean, in eV", "methods_and_checks": ["Single points, in VASP unless another code is named, on r²SCAN+rVV10 structures that the learned potential PET-MAD searched, at 0 K with static nuclei. One-shot HSE06 is HSE06's energy and levels on r²SCAN+rVV10's orbitals, without self-consistency. The crystals' ionisation energies in HSE06, one-shot or self-consistent, against 9 from photoemission on oxides and GaN: 7% off on average (our mark is 10%), and 3 are too large in size; the changes between them are 71% off (mark 50%), and 24 of 27 go the right way. This missed our marks. A search with twice the effort, from another seed, found a lower form, by over 0.02 J/m², in 0 of 40 bare films that keep their phase. The largest gain was 0.00 J/m², or 0% of their mean surface energy. The records give the forms so found, but a film with no such start may have missed as much. One-shot gaps are wider than self-consistent ones by 10% in TiO2, 32% in CeO2, and within 5% of them in our other compounds that had both."], "members": [{"member": "antipolar orthorhombic (Pbca), (001)", "note": "It has left its phase, as it was cut."}, {"member": "antipolar orthorhombic (Pbca), (010)", "note": "It has left its phase, as it was cut."}, {"member": "antipolar orthorhombic (Pbca), (100)", "note": "A film that we count as having left this phase is 0.38 J/m² lower in r²SCAN+rVV10. Any faces with which it leaves its phase are passed over, so its faces needn't be those that it has at other thicknesses.", "r²SCAN+rVV10": 7.29, "one-shot HSE06": 8.06, "HSE06": 8.06}, {"member": "cubic (Fm-3m), (100)", "note": "It keeps its phase only while its symmetry is held.", "r²SCAN+rVV10": 8.44, "one-shot HSE06": 9.16, "HSE06": 9.24}, {"member": "monoclinic (P2₁/c), (001)", "note": "A film that we count as having left this phase is 0.43 J/m² lower in r²SCAN+rVV10. Any faces with which it leaves its phase are passed over, so its faces needn't be those that it has at other thicknesses.", "r²SCAN+rVV10": 7.22, "one-shot HSE06": 7.96, "HSE06": 7.95}, {"member": "monoclinic (P2₁/c), (010)", "note": "A film that we count as having left this phase is 1.24 J/m² lower in r²SCAN+rVV10. Any faces with which it leaves its phase are passed over, so its faces needn't be those that it has at other thicknesses.", "r²SCAN+rVV10": 7.56, "one-shot HSE06": 8.31, "HSE06": 8.32}, {"member": "monoclinic (P2₁/c), (100)", "note": "A film that we count as having left this phase is 0.22 J/m² lower in r²SCAN+rVV10. Any faces with which it leaves its phase are passed over, so its faces needn't be those that it has at other thicknesses.", "r²SCAN+rVV10": 7.48, "one-shot HSE06": 8.23, "HSE06": 8.25}, {"member": "non-polar orthorhombic (Pbcn), (001)", "note": "It has left its phase, as it was cut. ZrO2's free Pbcn crystal isn't quite a minimum in r²SCAN+rVV10. "}, {"member": "non-polar orthorhombic (Pbcn), (010)", "note": "It has left its phase, as it was cut. ZrO2's free Pbcn crystal isn't quite a minimum in r²SCAN+rVV10. "}, {"member": "non-polar orthorhombic (Pbcn), (100)", "note": "It has left its phase, as it was cut. ZrO2's free Pbcn crystal isn't quite a minimum in r²SCAN+rVV10. "}, {"member": "polar orthorhombic (Pca2₁), (001)", "note": "It has left its phase, as it was cut."}, {"member": "polar orthorhombic (Pca2₁), (010)", "note": "A film that we count as having left this phase is 0.40 J/m² lower in r²SCAN+rVV10. Any faces with which it leaves its phase are passed over, so its faces needn't be those that it has at other thicknesses. It's so thin that its middle lacks one of the crystal's sorts of anion, so our marks don't show whether it keeps the crystal's polarisation, and no shift is given.", "r²SCAN+rVV10": 7.27, "one-shot HSE06": 8.03, "HSE06": 8.05}, {"member": "polar orthorhombic (Pca2₁), (100)", "note": "It has left its phase, as it was cut."}, {"member": "tetragonal (P4₂/nmc), (001)", "r²SCAN+rVV10": 7.46, "one-shot HSE06": 8.2, "HSE06": 8.18}, {"member": "tetragonal (P4₂/nmc), (110)", "note": "It keeps its phase only while its symmetry is held.", "r²SCAN+rVV10": 7.48, "one-shot HSE06": 8.22, "HSE06": 8.23}], "agreement": {"margin": 0.05, "all methods": {"on_each_member's_sign": {"agree": 8, "disagree": 0}, "on_each_pair's_order": {"agree": 23, "disagree": 0, "too_close_to_tell": 5}}, "one-shot HSE06 against r²SCAN+rVV10": {"on_each_member's_sign": {"agree": 8, "disagree": 0}, "on_each_pair's_order": {"agree": 23, "disagree": 0, "too_close_to_tell": 5}, "mean_difference": 0.746, "mean_absolute_difference_as_percent_of_the_mean_size": 9.9, "mean_absolute_difference_in_changes_between_members_as_percent_of_their_mean_size": 4.6}, "HSE06 against r²SCAN+rVV10": {"on_each_member's_sign": {"agree": 8, "disagree": 0}, "on_each_pair's_order": {"agree": 23, "disagree": 0, "too_close_to_tell": 5}, "mean_difference": 0.76, "mean_absolute_difference_as_percent_of_the_mean_size": 10.1, "mean_absolute_difference_in_changes_between_members_as_percent_of_their_mean_size": 8.3}}}, {"quantity": "the mean surface stress, in N/m", "methods_and_checks": ["Single points, in VASP unless another code is named, on r²SCAN+rVV10 structures that the learned potential PET-MAD searched, at 0 K with static nuclei. One-shot HSE06 is HSE06's energy and levels on r²SCAN+rVV10's orbitals, without self-consistency. It hasn't been checked against measurements. A search with twice the effort, from another seed, found a lower form, by over 0.02 J/m², in 0 of 40 bare films that keep their phase. The largest gain was 0.00 J/m², or 0% of their mean surface energy. The records give the forms so found, but a film with no such start may have missed as much."], "members": [{"member": "antipolar orthorhombic (Pbca), (001)", "note": "It has left its phase, as it was cut."}, {"member": "antipolar orthorhombic (Pbca), (010)", "note": "It has left its phase, as it was cut."}, {"member": "antipolar orthorhombic (Pbca), (100)", "note": "A film that we count as having left this phase is 0.38 J/m² lower in r²SCAN+rVV10. Any faces with which it leaves its phase are passed over, so its faces needn't be those that it has at other thicknesses.", "r²SCAN+rVV10": -1.97}, {"member": "cubic (Fm-3m), (100)", "note": "It keeps its phase only while its symmetry is held.", "r²SCAN+rVV10": 4.94}, {"member": "monoclinic (P2₁/c), (001)", "note": "A film that we count as having left this phase is 0.43 J/m² lower in r²SCAN+rVV10. Any faces with which it leaves its phase are passed over, so its faces needn't be those that it has at other thicknesses.", "r²SCAN+rVV10": 1.75}, {"member": "monoclinic (P2₁/c), (010)", "note": "A film that we count as having left this phase is 1.24 J/m² lower in r²SCAN+rVV10. Any faces with which it leaves its phase are passed over, so its faces needn't be those that it has at other thicknesses.", "r²SCAN+rVV10": 0.68}, {"member": "monoclinic (P2₁/c), (100)", "note": "A film that we count as having left this phase is 0.22 J/m² lower in r²SCAN+rVV10. Any faces with which it leaves its phase are passed over, so its faces needn't be those that it has at other thicknesses.", "r²SCAN+rVV10": -0.57}, {"member": "non-polar orthorhombic (Pbcn), (001)", "note": "It has left its phase, as it was cut. ZrO2's free Pbcn crystal isn't quite a minimum in r²SCAN+rVV10. "}, {"member": "non-polar orthorhombic (Pbcn), (010)", "note": "It has left its phase, as it was cut. ZrO2's free Pbcn crystal isn't quite a minimum in r²SCAN+rVV10. "}, {"member": "non-polar orthorhombic (Pbcn), (100)", "note": "It has left its phase, as it was cut. ZrO2's free Pbcn crystal isn't quite a minimum in r²SCAN+rVV10. "}, {"member": "polar orthorhombic (Pca2₁), (001)", "note": "It has left its phase, as it was cut."}, {"member": "polar orthorhombic (Pca2₁), (010)", "note": "A film that we count as having left this phase is 0.40 J/m² lower in r²SCAN+rVV10. Any faces with which it leaves its phase are passed over, so its faces needn't be those that it has at other thicknesses. It's so thin that its middle lacks one of the crystal's sorts of anion, so our marks don't show whether it keeps the crystal's polarisation, and no shift is given.", "r²SCAN+rVV10": -1.72}, {"member": "polar orthorhombic (Pca2₁), (100)", "note": "It has left its phase, as it was cut."}, {"member": "tetragonal (P4₂/nmc), (001)", "r²SCAN+rVV10": 1.55}, {"member": "tetragonal (P4₂/nmc), (110)", "note": "It keeps its phase only while its symmetry is held.", "r²SCAN+rVV10": 2.03}]}]}